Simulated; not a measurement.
{"series": "Responses to fields and strains: Fluorite oxides with 4 P on cation sites and 1 cation vacancy, in a cell of 32 formula units, stress-free", "what_changes": "the host", "about": "These values are gathered from the members' own records, and the series may have further members that aren't given here. A pair of members is compared in the methods that have both. The methods disagree on it if two put it in opposite orders, each by more than any stated margin, and it's otherwise too close to tell if one is within that margin. Signs are counted likewise. A percentage is null where the mean size is within the margin. Agreement between methods doesn't show that they're right.", "quantities": [{"quantity": "the tetragonal phase's mean static permittivity", "methods_and_checks": ["DFT, for one domain at 0 K, from structures that the learned potential PET-MAD proposed. Each functional has its own relaxations. Against measurements, the static permittivity of stress-free cells in r²SCAN+rVV10 had errors of −31 to +145% (8 values) in HfO2 and its alloys and −11 to +27% (6 values) in ZrO2 and its alloys."], "members": [{"member": "Hf0.5Zr0.5O2", "note": "In every method the tetragonal cell has distorted with the cell's own period, and only 30 to 48% of the Hf and Zr that could have eight bonds keep them. That can halve its permittivity.", "r²SCAN+rVV10": 26.5, "r²SCAN": 28.0, "PBEsol": 28.6, "LDA": 29.7}, {"member": "HfO2", "note": "In every method the tetragonal cell has distorted with the cell's own period, and only 33 to 37% of the Hf and Zr that could have eight bonds keep them. That can halve its permittivity.", "r²SCAN+rVV10": 27.2, "LDA": 26.4}], "agreement": {"margin": 0.3, "all methods": {"on_each_member's_sign": {"agree": 2, "disagree": 0}, "on_each_pair's_order": {"agree": 0, "disagree": 1}}, "LDA against r²SCAN+rVV10": {"on_each_member's_sign": {"agree": 2, "disagree": 0}, "on_each_pair's_order": {"agree": 0, "disagree": 1}, "mean_difference": 1.2, "mean_absolute_difference_as_percent_of_the_mean_size": 7.4, "mean_absolute_difference_in_changes_between_members_as_percent_of_their_mean_size": 571.4}}}, {"quantity": "the monoclinic phase's mean static permittivity", "methods_and_checks": ["DFT, for one domain at 0 K, from structures that the learned potential PET-MAD proposed. Each functional has its own relaxations. Against measurements, the static permittivity of stress-free cells in r²SCAN+rVV10 had errors of −31 to +145% (8 values) in HfO2 and its alloys and −11 to +27% (6 values) in ZrO2 and its alloys."], "members": [{"member": "Hf0.5Zr0.5O2", "r²SCAN+rVV10": 19.5, "r²SCAN": 20.0, "PBEsol": 20.2, "LDA": 19.2, "HSE06": 18.7}, {"member": "HfO2", "r²SCAN+rVV10": 16.9, "r²SCAN": 17.4, "PBEsol": 17.8, "LDA": 16.8}], "agreement": {"margin": 0.2, "all methods": {"on_each_member's_sign": {"agree": 2, "disagree": 0}, "on_each_pair's_order": {"agree": 1, "disagree": 0}}, "r²SCAN against r²SCAN+rVV10": {"on_each_member's_sign": {"agree": 2, "disagree": 0}, "on_each_pair's_order": {"agree": 1, "disagree": 0}, "mean_difference": 0.5, "mean_absolute_difference_as_percent_of_the_mean_size": 2.7, "mean_absolute_difference_in_changes_between_members_as_percent_of_their_mean_size": 0.0}, "PBEsol against r²SCAN+rVV10": {"on_each_member's_sign": {"agree": 2, "disagree": 0}, "on_each_pair's_order": {"agree": 1, "disagree": 0}, "mean_difference": 0.8, "mean_absolute_difference_as_percent_of_the_mean_size": 4.4, "mean_absolute_difference_in_changes_between_members_as_percent_of_their_mean_size": 7.7}, "LDA against r²SCAN+rVV10": {"on_each_member's_sign": {"agree": 2, "disagree": 0}, "on_each_pair's_order": {"agree": 1, "disagree": 0}, "mean_difference": -0.2, "mean_absolute_difference_as_percent_of_the_mean_size": 1.1, "mean_absolute_difference_in_changes_between_members_as_percent_of_their_mean_size": 7.7}}}]}